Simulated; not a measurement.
{"formula": "MgCrO4·11H2O", "space_group": "P-1", "property": "band gap", "method": {"name": "HSE06, without phonons or spin–orbit coupling, but for the values that name the coupling", "program": "dft", "known_error": "In our tests on crystals of molecules or rare-gas atoms, HSE06's gap was 2 to 4.6 eV narrower than our G₀W₀'s and 3.8 narrower than one measured band gap, though 0.3 above one edge of absorption."}, "notes": ["Coordinates of k are in the reciprocal axes of the conventional cell."], "structure": {"cell": {"a": 6.684, "b": 6.772, "c": 17.259, "alpha": 89.45, "beta": 89.57, "gamma": 63.06}, "sites": [["Mg", "1a", 0, 0, 0], ["Mg", "1b", 0, 0, 0.5], ["Cr", "2i", 0.4106, 0.3263, 0.2039], ["O", "2i", 0.0096, 0.0782, 0.7559], ["O", "2i", 0.0186, 0.267, 0.9501], ["O", "2i", 0.0444, 0.1087, 0.1067], ["O", "2i", 0.1401, 0.8967, 0.3924], ["O", "2i", 0.1559, 0.5561, 0.6828], ["O", "2i", 0.2176, 0.1307, 0.5137], ["O", "2i", 0.2114, 0.4697, 0.267], ["O", "2i", 0.2369, 0.701, 0.5466], ["O", "2i", 0.3042, 0.3445, 0.1177], ["O", "2i", 0.3298, 0.3963, 0.4226], ["O", "2i", 0.3443, 0.8214, 0.994], ["O", "2i", 0.3923, 0.2452, 0.8811], ["O", "2i", 0.404, 0.5804, 0.7987], ["O", "2i", 0.4469, 0.1479, 0.6375], ["O", "2i", 0.4632, 0.937, 0.7696], ["H", "2i", 0.0154, 0.5615, 0.7031], ["H", "2i", 0.0411, 0.0428, 0.157], ["H", "2i", 0.0623, 0.7595, 0.2437], ["H", "2i", 0.0673, 0.9251, 0.3416], ["H", "2i", 0.1081, 0.597, 0.0671], ["H", "2i", 0.1256, 0.1961, 0.1115], ["H", "2i", 0.1527, 0.2659, 0.926], ["H", "2i", 0.1709, 0.031, 0.7614], ["H", "2i", 0.1885, 0.6557, 0.5948], ["H", "2i", 0.2551, 0.2156, 0.4751], ["H", "2i", 0.2596, 0.5326, 0.4525], ["H", "2i", 0.2313, 0.5857, 0.7267], ["H", "2i", 0.2855, 0.438, 0.3685], ["H", "2i", 0.3063, 0.1224, 0.56], ["H", "2i", 0.2929, 0.879, 0.3825], ["H", "2i", 0.341, 0.2977, 0.6555], ["H", "2i", 0.3892, 0.3753, 0.8544], ["H", "2i", 0.3904, 0.6787, 0.5575], ["H", "2i", 0.4337, 0.8088, 0.0405], ["H", "2i", 0.4338, 0.1307, 0.8414], ["H", "2i", 0.4516, 0.7585, 0.9521], ["H", "2i", 0.4654, 0.0521, 0.6829]], "relaxed_in": "r²SCAN+rVV10", "starting_structure": "a measured one from the Crystallography Open Database"}, "values": {"band_gap_eV": 4.65, "gap_type": "direct", "valence_top_at": "zone-boundary point k = (0.5, 0.5, 0.5)", "conduction_bottom_at": "zone-boundary point k = (0.5, 0.5, 0.5)", "least_direct_gap_eV": 4.65, "band_gap_with_spin_orbit_eV": 4.65}, "ground_state": {"method": "r²SCAN+rVV10", "program": "dft", "energy_above_hull_meV_per_atom": 3, "band_gap_eV": 3.44, "magnetic_order": "none"}, "notes_on_the_results": {"notes": ["The valence bands are as high at the zone-boundary point k = (0.5, 0.5, 0), to within 0.01 eV.", "Spin–orbit coupling doesn't change the gap in r²SCAN on this structure, and so is taken not to change HSE06's."]}, "run_times": {"this_property": ["HSE06 single point with band energies (78 atoms, 9 k-points, bands at 7 k-points): 23 s on 16 vCPUs (AMD EPYC).", "r²SCAN single point, 2 runs (78 atoms): 5 s (16 k-points) and 62 s (72 k-points) on 16 vCPUs.", "r²SCAN single point with band energies, 2 runs (78 atoms, 16 k-points): 14 s (bands at 55 k-points) and 19 s (bands at 7 k-points) on 16 vCPUs.", "r²SCAN+SOC single point with band energies (78 atoms, 16 k-points, with a search for the band edges over many further k-points): 19 s on 16 vCPUs (AMD EPYC).", "Together these used 38 vCPU-minutes.", "Of these, the runs added for a study of the band edges with spin–orbit coupling (methods run: r²SCAN, r²SCAN+SOC) used 32 vCPU-minutes.", "A calculation may also rest on runs that weren't added for it."]}}